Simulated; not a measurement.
{"formula": "LiN3", "space_group": "C2/m", "property": "the bulk modulus, at the volume where the RPA's energy is least", "method": {"name": "the RPA on the bulk modulus, starting from the crystal as relaxed in r²SCAN", "program": "VASP 6.6.1; our DFT code", "in_general": "Exact exchange plus correlation in the random-phase approximation (RPA), on r²SCAN's orbitals (usually PBEsol's with Na), at five volumes, without vibrations. The ground state's method gives the curve's shape. Against measurements listed by Goldzak et al. (2022) and Levämäki et al. (2014), it missed on average by 2% for seven simple insulators, 4% for ten nonmagnetic transition metals and 7% for five soft metals. r²SCAN missed by 3, 8 and 6%. VASP gives the exchange and correlation energies, or our DFT code for a soft metal, and the other repeats them only in a separate check. Our own scripts choose the cells, combine and extrapolate the runs, and fit the curve.", "caveats": ["The error is judged from the energies' scatter and their changes with the settings, and from the error of the volume, on which a modulus depends steeply. It leaves out the RPA's own error."]}, "notes": ["VASP calculated the energy by the RPA, with exact exchange, on r²SCAN's orbitals, at 8.75, 9.67, 10.69, 11.82 and 13.06 Å³ per atom. The cell's shape changes as it does under a slight pressure in r²SCAN. At each volume, r²SCAN relaxed the atoms.", "The error is judged from the energies' scatter and their changes with the settings, and from the error of the volume, on which a modulus depends steeply. It leaves out the RPA's own error. The calculations went as far as 64 k-points, with reduced cutoffs on the finest mesh."], "caution": "Some of these results are doubtful; see the notes after them.", "structure": {"cell": {"a": 5.541, "b": 3.296, "c": 4.849, "beta": 105.03}, "sites": [["Li", "2a", 0, 0, 0], ["N", "2d", 0, 0.5, 0.5], ["N", "4i", 0.3849, 0, 0.2605]], "relaxed_in": "r²SCAN", "starting_structure": "a calculated one from the Materials Project"}, "values": {"bulk_modulus_by_the_RPA_in_GPa": null}, "notes_on_the_results": {"notes": ["Bulk modulus by the RPA: 35 ± 6 GPa, at zero pressure and without vibrations. That is at 10.55 Å³ per atom, where its energy is least.", "This result is too unsure to count as a result, since its error is over 15% of the modulus.", "From the same cells r²SCAN gives 35 GPa, at its own 10.69 Å³ per atom, and 37 at the RPA's volume.", "Both methods' values here are for a cell whose shape is free, which is Reuss's bound. This crystal yields unevenly, so in r²SCAN Hill's mean, which a ground state's stiffness gives, is about 14% higher. That difference comes from the definition, and not from the method.", "At those volumes the RPA's energy lies 55, 14, 0, 25 and 44 meV per atom above the lowest of them, and r²SCAN's figures are 59, 13, 0, 10 and 38.", "r²SCAN's curve is scaled and tilted to fit the RPA's energies, which scatter about it by 6.4 meV per atom. The symmetry is kept, so nothing here tests whether the crystal is stable."]}, "run_times": {"this_calculation": ["Our DFT code, r²SCAN relaxation in a fixed cell, 7 runs (4 atoms, 968 k-points): from 5 s (1 step) to 6 s (3 steps) on 16 vCPUs, summing to 39 s.", "Our DFT code, r²SCAN relaxation in a fixed cell, 2 runs (4 atoms, 968 k-points): 8 s (4 steps) and 8 s (3 steps) on 4 vCPUs (AMD EPYC)."]}}